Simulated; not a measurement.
{"formula": "TiPd3", "space_group": "P6_3/mmc", "property": "relaxed structure and ground state", "method": {"name": "r²SCAN", "program": "VASP 6.6.1", "in_general": "The crystal is relaxed with density functional theory in VASP, a plane-wave PAW code, using r²SCAN, a meta-GGA functional, with spin. DFT starts from a learned potential's guess (PET-MAD or PET-OMat) where that lies near the starting structure, and from the starting structure too where the guess goes far. A few collinear magnetic orders are tried wherever a moment survives, and the relaxation keeps the starting symmetry unless such an order lowers it. All this is at 0 K, for perfectly ordered crystals, without zero-point energy, spin–orbit coupling, a Hubbard U or long-range dispersion forces. VASP gives the energies, forces and stresses, and our own optimiser moves the atoms and the cell, with the stress corrected for the finite cutoff."}, "structure": {"cell": {"a": 5.508, "c": 8.996}, "sites": [["Ti", "2a", 0, 0, 0], ["Ti", "2c", "1/3", "2/3", 0.25], ["Pd", "6g", 0.5, 0, 0], ["Pd", "6h", 0.8336, 0.6672, 0.25]], "relaxed_in": "r²SCAN", "starting_structure": "a calculated one from the Materials Project", "before_relaxation": {"space_group": "P6_3/mmc", "cell": {"a": 5.514, "c": 8.99}, "sites": [["Ti", "2a", 0, 0, 0], ["Ti", "2c", "1/3", "2/3", 0.25], ["Pd", "6g", 0.5, 0, 0], ["Pd", "6h", 0.8335, 0.667, 0.25]]}}, "values": {"volume_Å3_per_atom": 14.77, "density_g_per_cm3": 10.32, "formation_energy_eV_per_atom": -0.66, "cohesive_energy_eV_per_atom": 4.9, "band_gap_eV": 0.0, "magnetic_order": "none"}, "notes_on_the_results": {"notes": ["Relaxed TiPd₃: space group P6_3/mmc, 16 atoms in the primitive cell, 14.77 Å³ per atom, 10.32 g/cm³", "Neighbours: Ti1 has 12 Pd at 2.75 Å [cuboctahedron]. Ti2 has 12 Pd at 2.75 Å [anticuboctahedron]. Pd1 has 8 Pd (4 at 2.75 and 4 at 2.76 Å) and 4 Ti at 2.75 Å [cuboctahedron]. Pd2 has 8 Pd (2 at 2.75 and 6 at 2.76 Å) and 4 Ti at 2.75 Å [anticuboctahedron]. The shortest Ti–Ti distance is 3.90 Å.", "Formation energy: −0.660 eV per atom, from ω-Ti (space group P6/mmm, lower in r²SCAN than its usual form) and fcc Pd (space group Fm-3m, ferromagnetic in r²SCAN, unlike the real metal; the moments lower it by about 10 meV per atom).", "Cohesive energy: 4.90 eV per atom, from free atoms. The elements' own are Ti 4.67, Pd 4.09.", "Magnetism: no moments. No lower state came from starting with parallel spins.", "Band gap (r²SCAN): none, so it is a metal. The density of states at the Fermi level, averaged over about 0.1 eV, is 0.30 per eV per atom."]}, "run_times": {"this_calculation": ["VASP, r²SCAN single point, 3 runs (16 atoms, light settings): from 9.7 min (32 k-points, spin-polarised) to 33 min (144 k-points, spin-polarised) on 4 vCPUs, summing to 54 min.", "VASP, r²SCAN single point (16 atoms, 245 k-points): 4.9 min on 16 vCPUs (Intel Xeon).", "The learned potential PET-OMat, finite-difference Hessian to precondition DFT's relaxation, 2 runs (16 atoms): 9 s each on 4 vCPUs (AMD EPYC).", "VASP, r²SCAN relaxation, 2 runs (16 atoms, 2 steps): 8.3 min (144 k-points) and 13 min (245 k-points) on 16 vCPUs (AMD EPYC).", "VASP, r²SCAN single point with band energies (16 atoms, 245 k-points, bands at 64 k-points): 15 min on 16 vCPUs (AMD EPYC).", "Together these used 15 vCPU-hours."]}}